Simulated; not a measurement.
{"property": "capture of carriers at a defect's level", "host": "zinc-blende GaAs", "formula": "GaAs", "space_group": "F-43m", "defect": "Si on a site of As next to Zn on a site of Ga", "symbol": "Si_As–Zn_Ga", "level": "(0/-1)", "series": ["Capture at the levels of Si_As–Zn_Ga in zinc-blende GaAs", "Capture at the (0/-1) level of Si_As in zinc-blende GaAs, alone and with a neighbouring defect", "Capture at the (0/-1) level of Zn_Ga in zinc-blende GaAs, alone and with a neighbouring defect"], "method": "Every value is calculated by DFT, and not measured, in our plane-wave PAW DFT code. Each is under its method's name: the screened hybrid HSE06; DD-r²SCAN, which is r²SCAN with a share of 1/ε∞ = 0.086 of unscreened exact exchange; the middle-range hybrid HISS; or plain r²SCAN, whose gap is too narrow. The cell has 216 sites, on r²SCAN's lattice, with one mean-value k-point and smooth cutoffs centred on 300 eV (HSE06 and HISS) and 360 eV (DD-r²SCAN and r²SCAN). The defect's runs and the band edges take large frozen cores for As. Each charge's start came from a search of many sites, shapes and spins in r²SCAN and HSE06, on an earlier build. HSE06 relaxed those starts. To find two states that a downhill path joins, one charge's structure is then given the other charge and relaxed. Each method relaxed both states at those spins, and followed each along the line through the minima, with closed shells kept unpolarised. Lower electronic states were searched for at both minima's structures, and not at the other points. The points take a looser SCF tolerance than the default, which moved a test's energy by under 0.2 meV. Where the carrier leaves its orbital on the defect, the difference of the two curves is extended as a straight line. Levels have Kumagai and Oba's correction (Phys. Rev. B 89, 195205), and count from that method's own band edges. The ions beyond the cell are added, as a second vibration that a point charge displaces, to the relaxation energies, Huang–Rhys factors, light, barriers and cross-sections. Cross-sections follow Alkauskas, Yan and Van de Walle (Phys. Rev. B 90, 075202), on each method's anharmonic curves. All take HSE06's electron–phonon coupling with the bands within 26 meV of the edge, uncorrected for the cell's charge, and a point charge's Sommerfeld factor at HSE06's harmonic mean mass. That analysis is by our own code. There is no spin–orbit coupling, dispersion term, vibrational entropy or narrowing of the gap by vibrations.", "lab_check": {"result": "This kind missed most of the marks that were set before it was compared with measurements. Only its levels passed. The figures are HSE06's, mostly for Si, Ge and GaN, and no gate oxide or silicon nitride was checked.", "levels": "Passed in HSE06 and DD-r²SCAN, and missed in the other two. 55 of 57 were found, and missed by 0.13 eV on average (10% of the gap), and by up to 0.67. DD-r²SCAN's missed by 0.13, HISS's by 0.18 and r²SCAN's by 0.28. Differences within a host missed by 0.14 eV, which is 90% of their mean size, though those over 0.2 eV had the right sign in 93% of pairs. The only three in oxides (Ga₂O₃ and ZnO) were all about 0.4 eV too shallow (34 to 71% of their depth). HSE06's gaps of GaN and AlN are 8% too narrow, and the other hybrids' 5 to 16% too wide. Oxides' gaps may be further off.", "relaxation_energies": "Missed. 20 were too large by 0.17 eV on average (53% of the measured mean), as an offset and not a factor, and the other hybrids' were larger still. In GaN about 0.07 eV of that comes from how the measured ones are defined. Changes within a host were good to 28%, and those over 0.1 eV had the right sign in 96% of pairs. Ten phonon energies were 37% too low, largely as they leave out the ions beyond the cell.", "light": "Missed. All 16 energies were too low, by 0.45 eV on average (17%; DD-r²SCAN's missed by 12% and HISS's by 11%) and by up to 1.3 in ZnO, though changes over 0.2 eV within a host all had the right sign. Ten widths in GaN were within 11% on average, but their order was unreliable.", "cross_sections": "Missed badly. 30 of 44 got a value. The 16 that release under three times their relaxation energy were off by a median factor of 10, and by up to 10⁵. The other 14 were off by a median factor of about 6,000, and by up to 10¹⁰ or more, nearly all too low, as were all 7 at attractive centres.", "barriers": "Missed. The cross-sections' own had a value for only 11, which missed by 0.02 eV on average, or as much as their size. Of the 16 classical barriers on the curves, 8 were under 0.1 eV, and the rest were 0.12 to 2.3 eV. So a high barrier or a small cross-section here doesn't show that the real capture is slow."}, "known_error": "A random sample, of 69 levels of 25 defects, was repeated in HSE06 in a cell about twice as large, at one k-point. In gaps over 2 eV the levels moved by 0.3% of the gap on average, the relaxation energies by 1.5% of their mean and the barriers by 5% of theirs. In narrower gaps those were 1.3%, 7% and 27%, the last mostly in a few cases. Cross-sections typically moved under twofold, but at worst by over 10⁵ (in Ge). By the later, fuller set of those repeats, about one in nine distances between the minima, and one in seven Huang–Rhys factors, moved by 10% or more. Searching 26 crossings in all coordinates changed their barriers by about 20% of their mean, and lowered 5 by over 0.1 eV. In a small cell, VASP's HSE06 repeated 172 sums of the two relaxation energies to 0.3% of their mean in the wider gaps, and to 0.5% in the narrower. In one more it ended in another electronic state, and was 55% higher. A barrier that rests on an extended curve is rough. Searching 61 defects again, with three times the random moves, found a lower state at 7 of their 183 stable charges (4%).", "definitions": "Q is the mass-weighted distance along the straight line from the higher charge's minimum (x = 0) to the lower's (x = 1). A charge's relaxation energy is its energy at the other's structure above its own minimum. Its phonon energy is from the cell's curvature along Q about that minimum, and its Huang–Rhys factor counts the phonons in its relaxation. A barrier on the curves is the least classical energy at which the two states meet, with the carrier at its band's edge. Tunnelling or a crossing off the line can make a real activation energy far lower, and a repulsive centre's field adds to it. Marcus's is (released − λ)²/4λ, for the mean relaxation energy λ, where the two are within twofold. A capture is inverted if it releases more than the final charge's relaxation energy. Light's energies are vertical ones, between the level and that band's edge. They're given where they lie in the gap and both charges keep the carrier on the defect, and don't show that it glows. A width is at half height, for a Gaussian. It takes one vibration along the line for all those in the cell, and so is narrower than they would give wherever soft and stiff ones both take part. A cross-section is for direct capture by many phonons alone, into one final structure, and is the coefficient over √(3kT/m), with the density-of-states mass. It leaves out capture through excited or hydrogen-like states, other vibrations, Auger capture and light, so a real one can be far larger. The carrier is taken to be in its band, though many oxides trap holes by themselves. A host's atom between the sites, with an empty site beside it, has sometimes just swung aside by about 1 Å, with its bonds whole. A small v is a vacancy.", "notes_with_values_in_HSE06_unless_they_name_another_method": ["Some of these results are doubtful; see the notes after them."], "band_gap_eV": {"HSE06": 1.35, "DD-r²SCAN": 1.35, "HISS": 1.72, "r²SCAN": 0.96}, "level_above_valence_band_eV": {"HSE06": 0.2, "DD-r²SCAN": 0.2, "HISS": 0.3, "r²SCAN": 0.12}, "distance_between_the_minima_u½Å": {"HSE06": 1.91, "DD-r²SCAN": 1.06, "HISS": 3.2, "r²SCAN": 0.75}, "longest_move_of_an_atom_Å": {"HSE06": 0.15, "DD-r²SCAN": 0.06, "HISS": 0.3, "r²SCAN": 0.03}, "part_of_each_relaxation_energy_from_ions_beyond_the_cell_eV": 0.01, "states": [{"charge": 0, "net_spin_μB": 0, "structure_in_HSE06": "One Zn lies on a 4-fold site of Ga, with 3 As at 2.40 to 2.41 Å and 1 Si at 2.82 Å. One Si lies on a 4-fold site of As, with 3 Ga at 2.39 Å and 1 Zn at 2.82 Å. Those two atoms are 2.82 Å apart.", "relaxation_energy_eV": {"HSE06": 0.08, "DD-r²SCAN": 0.05, "HISS": 0.2, "r²SCAN": 0.03}, "phonon_energy_meV": {"HSE06": 12, "DD-r²SCAN": 15, "HISS": 14, "r²SCAN": 16}, "Huang_Rhys_factor": {"HSE06": 5.9, "DD-r²SCAN": 2.5, "HISS": 14.0, "r²SCAN": 1.5}}, {"charge": -1, "net_spin_μB": 1, "structure_in_HSE06": "One Zn lies on a 4-fold site of Ga, with 3 As at 2.43 to 2.44 Å and 1 Si at 2.55 Å. One Si lies on a 4-fold site of As, with 3 Ga at 2.38 Å and 1 Zn at 2.55 Å. Those two atoms are 2.55 Å apart.", "relaxation_energy_eV": {"HSE06": 0.17, "DD-r²SCAN": 0.06, "HISS": 0.4, "r²SCAN": 0.04}, "phonon_energy_meV": {"HSE06": 20, "DD-r²SCAN": 19, "HISS": 21, "r²SCAN": 18}, "Huang_Rhys_factor": {"HSE06": 8.0, "DD-r²SCAN": 2.9, "HISS": 18.0, "r²SCAN": 1.6}}], "electron_capture": {"reaction": "Si_As–Zn_Ga(0) + e⁻ → Si_As–Zn_Ga(-1)", "centre": "neutral", "energy_released_eV": {"HSE06": 1.15, "DD-r²SCAN": 1.15, "HISS": 1.42, "r²SCAN": 0.84}, "barrier_rests_on_an_extended_curve_in": "HSE06 and DD-r²SCAN", "barrier_on_the_curves_eV": {"HSE06": 0.82, "DD-r²SCAN": 2.0, "HISS": "not found, as the level stops moving", "r²SCAN": 1.94}, "Marcus's_barrier_eV": {"DD-r²SCAN": "over 2.5", "r²SCAN": "over 2.5"}, "emitted_light_eV": {"HSE06": 0.98, "DD-r²SCAN": 1.09, "HISS": 1.02, "r²SCAN": 0.8}, "its_width_at_0_K_eV": {"HSE06": 0.15, "DD-r²SCAN": 0.09, "HISS": 0.19, "r²SCAN": 0.07}, "absorbed_light_that_frees_the_carrier_eV": {"HSE06": 1.24, "DD-r²SCAN": 1.2, "HISS": 1.61, "r²SCAN": 0.87}, "doubts_on_the_cross_section": "In HSE06 the capture releases over three times its relaxation energy, where one vibration gives far too little, and other routes usually take over.", "direct_multiphonon_cross_section_at_300_K_cm²": {"HSE06": "under 1e-24", "DD-r²SCAN": "under 1e-24", "r²SCAN": "under 1e-24"}, "in_HSE06": {"coupling_eV_per_u½Å": 0.0016, "coupling_taken_at": "Si_As–Zn_Ga(-1)", "Sommerfeld_factor_at_300_K": 1.0}}, "hole_capture": {"reaction": "Si_As–Zn_Ga(-1) + h⁺ → Si_As–Zn_Ga(0)", "centre": "attractive", "energy_released_eV": {"HSE06": 0.2, "DD-r²SCAN": 0.2, "HISS": 0.3, "r²SCAN": 0.12}, "barrier_rests_on_an_extended_curve_in": "HSE06, DD-r²SCAN, HISS and r²SCAN", "barrier_on_the_curves_eV": {"HSE06": 0.08, "DD-r²SCAN": 0.17, "HISS": 0.04, "r²SCAN": 0.07}, "Marcus's_barrier_eV": {"DD-r²SCAN": 0.1, "r²SCAN": 0.06}, "emitted_light_eV": {"HSE06": 0.11, "DD-r²SCAN": 0.15, "HISS": 0.1, "r²SCAN": 0.09}, "its_width_at_0_K_eV": {"HSE06": 0.08, "DD-r²SCAN": 0.07, "r²SCAN": 0.07}, "absorbed_light_that_frees_the_carrier_eV": {"HSE06": 0.36, "DD-r²SCAN": 0.26, "HISS": 0.7, "r²SCAN": 0.16}, "doubts_on_the_cross_section": "A value over 7.3e-14 cm² passes what s-wave scattering allows at 300 K, so it only shows that the capture is very fast.", "direct_multiphonon_cross_section_at_300_K_cm²": {"HSE06": 8.3e-14, "DD-r²SCAN": 7.4e-15, "HISS": 3.4e-13, "r²SCAN": 4.1e-14}, "its_range_among_the_hybrids_in_decades": 1.7, "in_HSE06": {"coupling_eV_per_u½Å": 0.033, "coupling_taken_at": "Si_As–Zn_Ga(0)", "Sommerfeld_factor_at_300_K": 4.5, "coefficient_at_300_K_cm³_per_s": 1.3e-06, "cross_section_cm²": {"150 K": 8.2e-14, "450 K": 8.6e-14}, "its_activation_energy_near_300_K_eV": 0.0}}, "agreement_between_methods": {"the_level_lies": {"in the gap's lower half": "HSE06, DD-r²SCAN, HISS and r²SCAN"}, "the_lower_barrier_on_the_curves_is": {"the hole's": "HSE06, DD-r²SCAN and r²SCAN"}, "the_electron's_capture_is": {"inverted": "HSE06, DD-r²SCAN, HISS and r²SCAN"}, "the_hole's_capture_is": {"inverted": "HSE06, DD-r²SCAN, HISS and r²SCAN"}, "range_of_λ_among_the_hybrids_as_percent_of_its_mean": 154}, "atoms_in_HSE06": {"orbital_that_takes_the_carrier": "By Löwdin's projections at x = 0.5 and one k-point, which can make like atoms differ, it has 36% on Si1 (mostly p), and 14% on the half of the atoms that is furthest from the defect.", "bonds_and_near_distances_that_change_most_Å_from_0_to_-1": ["Zn1–Si1 2.825 → 2.545", "As3–Ga4 2.477 → 2.448", "As2–Ga5 2.477 → 2.448", "As1–Zn1 2.403 → 2.431", "As2–Zn1 2.411 → 2.435", "As3–Zn1 2.411 → 2.435"], "columns": "atom | place at x = 0, in Å from the defect's middle | move to x = 1, in Å | moments at x = 0 and 1, in μB | Bader charges likewise", "nearest_atoms": ["Zn1 | -0.82 -0.81 -0.82 | 0.09 0.08 0.09 | 0.00 0.14 | 0.52 0.51", "Si1 | 0.82 0.81 0.82 | -0.08 -0.07 -0.08 | 0.00 0.33 | -0.23 -0.27", "Ga1 | 2.10 -0.75 2.10 | -0.02 0.04 -0.02 | 0.00 0.02 | 0.65 0.64", "Ga2 | -0.77 2.08 2.08 | 0.06 -0.01 -0.01 | 0.00 0.03 | 0.65 0.64", "Ga3 | 2.08 2.07 -0.77 | -0.01 -0.01 0.06 | 0.00 0.03 | 0.65 0.64", "As1 | -2.10 0.76 -2.10 | 0.00 -0.03 0.00 | 0.00 0.03 | -0.80 -0.80", "As2 | 0.78 -2.09 -2.09 | -0.04 -0.01 -0.01 | 0.00 0.04 | -0.79 -0.80", "As3 | -2.09 -2.09 0.78 | -0.01 -0.01 -0.04 | 0.00 0.04 | -0.79 -0.80", "Ga4 | -3.51 -3.51 -0.67 | 0.00 -0.01 0.00 | 0.00 0.01 | 0.80 0.81", "Ga5 | -0.67 -3.51 -3.51 | 0.00 -0.01 0.00 | 0.00 0.01 | 0.80 0.81"]}, "curves_in_HSE06": {"columns": "x | Q in u½Å | the cell's energy in eV above its own minimum, of Si_As–Zn_Ga(0) | of Si_As–Zn_Ga(-1). Brackets mark a point that the curve leaves out, as one charge's electrons are changing their state there or before it, and a dash one that wasn't obtained.", "points": ["-5.09 | -9.72 | 2.604 | –", "-3.88 | -7.40 | 1.418 | (2.522)", "-2.72 | -5.20 | 0.642 | (1.593)", "-1.46 | -2.78 | 0.163 | 0.777", "0.00 | 0.00 | 0.000 | 0.153", "0.25 | 0.48 | 0.004 | 0.090", "0.50 | 0.95 | 0.017 | 0.041", "0.75 | 1.43 | 0.038 | 0.011", "1.00 | 1.91 | 0.068 | 0.000", "1.91 | 3.65 | (0.321) | 0.182", "2.60 | 4.95 | (0.818) | 0.681", "3.13 | 5.97 | – | 1.444", "3.61 | 6.89 | – | 2.738"]}, "host_crystal": {"primitive_cell_Å": ["2.8340 -2.8341 0.0000", "-2.8340 0.0000 -2.8340", "2.8340 2.8341 0.0000"], "supercell_matrix": [[3, 6, 3], [3, 0, 3], [3, 0, -3]], "nearest_image_Å": 17, "means_over_directions_in_r²SCAN": {"optical_permittivity": 11.67, "static_permittivity": 13.6, "mean_longitudinal_optical_phonon_meV": 36}, "masses_of_one_band_and_valley_in_HSE06": {"electron": {"density_of_states": 0.061, "harmonic_mean": 0.061}, "hole": {"density_of_states": 0.58, "harmonic_mean": 0.13}}}, "notes_on_the_results": {"notes_with_values_in_HSE06_unless_they_name_another_method": ["In HISS the level stops moving along the line before it reaches the conduction band. An excited state, which an extended curve may follow, or other motions could still take it there, so this doesn't show that electrons are captured slowly.", "In r²SCAN part of the carrier's orbital lies far from the defect's middle, so its values may depend on the cell's size.", "In this host bonds that should be equal can come out slightly unequal. "]}, "run_times": ["HSE06 relaxation and search for lower electronic states in our DFT code, 3 runs (216 atoms): 32 to 38 s each on one H100.", "HSE06 in our DFT code: both charges' relaxations, the points of both curves, and the searches for lower electronic states (216 atoms): 260 s on one H100.", "HSE06 relaxation of the perfect supercell, and band edges in the primitive cell, in our DFT code (216 atoms): 13 s on one H200.", "HSE06 electron–phonon couplings with the band edges in our DFT code (216 atoms): 174 s on one H100.", "DD-r²SCAN in our DFT code: both charges' relaxations, the points of both curves, and the searches for lower electronic states (216 atoms): 420 s on one H100.", "DD-r²SCAN relaxation of the perfect supercell, and band edges in the primitive cell, in our DFT code (216 atoms): 17 s on one H100.", "HISS in our DFT code: both charges' relaxations, the points of both curves, and the searches for lower electronic states (216 atoms): 369 s on one H100.", "HISS relaxation of the perfect supercell, and band edges in the primitive cell, in our DFT code (216 atoms): 24 s on one H100.", "r²SCAN in our DFT code: both charges' relaxations, the points of both curves, and the searches for lower electronic states (216 atoms): 2,395 s on 32 vCPUs (AMD EPYC 9755).", "r²SCAN relaxation of the perfect supercell, and band edges in the primitive cell, in our DFT code (216 atoms): 34 s on 32 vCPUs (AMD EPYC)."]}